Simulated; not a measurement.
{"formula": "Sr2Cu(BO3)2", "space_group": "P2_1/c", "property": "band gap", "method": {"name": "HSE06, without phonons or spin–orbit coupling", "program": "dft", "known_error": "In our tests on nine magnetic oxides of copper, HSE06's gap was always wider than the measured one, by 1.4 eV on average."}, "notes": ["The least direct gap is taken within one spin.", "Excitations within a partly filled d shell can absorb light far below this gap.", "Coordinates of k are in the reciprocal axes of the conventional cell.", "The remaining notes are on the crystal's structure and ground state.", "r²SCAN can choose the wrong magnetic order, or give one to a crystal that really has none."], "caution": "The crystal's structure or ground state is in some doubt; see the notes after the results.", "structure": {"cell": {"a": 5.729, "b": 8.821, "c": 6.011, "beta": 116.66}, "sites": [["Sr", "4e", 0.3287, 0.1048, 0.6614], ["Cu", "2a", 0, 0, 0], ["B", "4e", 0.1971, 0.7481, 0.3395], ["O", "4e", 0.0353, 0.1865, 0.1853], ["O", "4e", 0.2059, 0.5941, 0.8186], ["O", "4e", 0.4114, 0.6631, 0.3844]], "relaxed_in": "r²SCAN", "starting_structure": "a measured one from the Crystallography Open Database"}, "values": {"band_gap_eV": 3.76, "gap_type": "between opposite spins", "valence_top_at": "zone-boundary point k = (0.5, 0, 0)", "conduction_bottom_at": "zone-boundary point k = (0.5, 0, 0)", "least_direct_gap_eV": 4.32, "least_direct_gap_at": "zone-boundary point k = (0.5, 0, 0)", "sizes_of_the_largest_moments_within_atomic_spheres_μB": {"Cu": 0.73}}, "ground_state": {"method": "r²SCAN", "program": "dft", "energy_above_hull_meV_per_atom": 0, "band_gap_eV": 1.56, "magnetic_order": "ferromagnetic", "kind_of_order_is_decided_in_this_method": false}, "notes_on_the_results": {"notes": ["The valence top is in the majority spin, and the conduction bottom in the other.", "The remaining notes are on the crystal's structure and ground state.", "The magnetic order is undecided, since the lowest states are too close to rank with confidence.", "The gap depends on the order: in r²SCAN and on the same k-points, another state, with opposed spins and no net moment, has a gap that is 0.13 eV wider."]}, "run_times": {"this_property": ["HSE06 single point (22 atoms, 32 k-points, spin-polarised): 2.1 min on 16 vCPUs (Intel Xeon)."]}}